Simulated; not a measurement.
{"formula": "Ba5Mn3O12F", "space_group": "P6_3/m", "property": "band gap", "method": {"name": "HSE06, without phonons or spin–orbit coupling", "program": "dft", "known_error": "In our tests on 44 magnetic insulators of 3d metals, HSE06 missed the measured gap, mostly an edge of absorption, by 0.7 eV on average, and was usually too wide."}, "notes": ["HSE06's band edges were sought on its k-mesh, at points where the ground state's bands lie at or near their edges, and where its own levels pointed to a narrower gap. So a place that symmetry doesn't fix is usually taken from those bands, and is only rough.", "Excitations within a partly filled d shell can absorb light far below this gap.", "Coordinates of k are in the reciprocal axes of the conventional cell.", "The remaining notes are on the crystal's structure and ground state.", "r²SCAN+U can choose the wrong magnetic order, or give one to a crystal that really has none."], "caution": "The crystal's structure or ground state is in some doubt; see the notes after the results.", "structure": {"cell": {"a": 10.307, "c": 7.691}, "sites": [["Ba", "4f", "1/3", "2/3", 0.0026], ["Ba", "6h", 0.2383, 0.012, 0.25], ["Mn", "6h", 0.0281, 0.6261, 0.25], ["O", "6h", 0.1144, 0.5231, 0.25], ["O", "6h", 0.4773, 0.3166, 0.25], ["O", "12i", 0.0897, 0.7414, 0.0761], ["F", "2b", 0, 0, 0]], "relaxed_in": "r²SCAN+U (U = 1.7 eV on Mn)", "starting_structure": "a calculated one from the Materials Project"}, "values": {"band_gap_eV": 3.63, "gap_type": "direct", "valence_top_at": "near k = (0.17, 0, 0)", "conduction_bottom_at": "near k = (0.17, 0, 0)", "least_direct_gap_eV": 3.63, "sizes_of_the_largest_moments_within_atomic_spheres_μB": {"Mn": 1.56}}, "ground_state": {"method": "r²SCAN+U", "program": "dft", "energy_above_hull_meV_per_atom": 15, "band_gap_eV": 2.21, "magnetic_order": "ferrimagnetic", "kind_of_order_is_decided_in_this_method": false}, "notes_on_the_results": {"notes": ["Both edges belong to the majority spin.", "The conduction bands are as low at M, to within 0.01 eV.", "The remaining notes are on the crystal's structure and ground state.", "The crystal lies 15 meV per atom above another structure of this formula, one from the Materials Project in space group P6_3/m too but with its atoms arranged differently.", "The magnetic order is undecided, since the lowest states are too close to rank with confidence."]}, "run_times": {"this_property": ["HSE06 single point with band energies (42 atoms, 12 k-points, bands at 5 k-points, spin-polarised): 5.0 min on 32 vCPUs (Intel Xeon)."]}}